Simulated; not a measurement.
{"formula": "CaTiN2", "space_group": "Pmmn", "property": "infrared spectrum", "method": {"name": "r²SCAN, from the harmonic vibrations at Γ and the Born charges", "program": "dft", "known_error": "In our tests of r²SCAN on 200 measured infrared and Raman lines of 41 crystals, half of the frequencies were within 1.6% and nine in ten within 7%, soft ones worst, but no intensity was compared with a measurement."}, "notes": ["By symmetry, the optical modes are 4Ag + 4B2g + 4B3g, seen in Raman spectra alone; and 3B1u + 3B2u + 3B3u, seen in infrared spectra alone.", "The lines are at their harmonic, transverse frequencies. Stability away from Γ wasn't calculated. Intensities are areas, averaged over directions and for a mole of the formula as it's written. A relative one has the largest as 100, and is null where symmetry forbids the line. Brackets give the direction of the field that is absorbed. Only the main shares of the kinetic energy are given. A line with no motion named may still stretch bonds."], "caution": "Some of these results are doubtful; see the notes after them.", "structure": {"origin_choice": 2, "cell": {"a": 3.633, "b": 3.905, "c": 7.53}, "sites": [["Ca", "2a", 0.25, 0.25, 0.1503], ["Ti", "2a", 0.25, 0.25, 0.5926], ["N", "2a", 0.25, 0.25, 0.8362], ["N", "2b", 0.25, 0.75, 0.5248]], "relaxed_in": "r²SCAN", "starting_structure": "a measured one from the Crystallography Open Database"}, "values": {"infrared_active_lines": 9, "strongest_line_cm-1": 490, "its_intensity_km_per_mol": 2367, "total_intensity_km_per_mol": 7627, "highest_polar_longitudinal_frequency_cm-1": 875, "lines": [{"frequency_cm-1": 121, "symmetry": "B3u (∥ a)", "relative_intensity": 12, "raman_active": false, "kinetic_energy": "Ca 64%, Ti 21%, N 15%"}, {"frequency_cm-1": 142, "symmetry": "B2u (∥ b)", "relative_intensity": 13, "raman_active": false, "kinetic_energy": "Ca 65%, N 18%, Ti 17%"}, {"frequency_cm-1": 146, "symmetry": "B2g", "relative_intensity": null, "raman_active": true, "kinetic_energy": "Ca 98%"}, {"frequency_cm-1": 161, "symmetry": "B3g", "relative_intensity": null, "raman_active": true, "kinetic_energy": "Ca 97%"}, {"frequency_cm-1": 206, "symmetry": "B3u (∥ a)", "relative_intensity": 0, "raman_active": false, "kinetic_energy": "N 96%"}, {"frequency_cm-1": 210, "symmetry": "B2g", "relative_intensity": null, "raman_active": true, "kinetic_energy": "N 77%, Ti 23%"}, {"frequency_cm-1": 222, "symmetry": "B1u (∥ c)", "relative_intensity": 15, "raman_active": false, "kinetic_energy": "Ca 62%, N 24%"}, {"frequency_cm-1": 250, "symmetry": "B3g", "relative_intensity": null, "raman_active": true, "kinetic_energy": "N 66%, Ti 34%"}, {"frequency_cm-1": 256, "symmetry": "Ag", "relative_intensity": null, "raman_active": true, "kinetic_energy": "Ca 98%"}, {"frequency_cm-1": 286, "symmetry": "B2u (∥ b)", "relative_intensity": 11, "raman_active": false, "kinetic_energy": "N 82%, Ti 17%"}, {"frequency_cm-1": 332, "symmetry": "Ag", "relative_intensity": null, "raman_active": true, "kinetic_energy": "N 67%, Ti 33%"}, {"frequency_cm-1": 346, "symmetry": "Ag", "relative_intensity": null, "raman_active": true, "kinetic_energy": "N 52%, Ti 47%"}, {"frequency_cm-1": 359, "symmetry": "B3g", "relative_intensity": null, "raman_active": true, "kinetic_energy": "Ti 64%, N 33%"}, {"frequency_cm-1": 364, "symmetry": "B2g", "relative_intensity": null, "raman_active": true, "kinetic_energy": "Ti 72%, N 26%"}, {"frequency_cm-1": 456, "symmetry": "B3u (∥ a)", "relative_intensity": 92, "raman_active": false, "kinetic_energy": "N 64%, Ti 35%", "motion": "stretches Ti–N"}, {"frequency_cm-1": 490, "symmetry": "B2u (∥ b)", "relative_intensity": 100, "raman_active": false, "kinetic_energy": "N 76%, Ti 24%", "motion": "stretches Ti–N"}, {"frequency_cm-1": 577, "symmetry": "B1u (∥ c)", "relative_intensity": 7, "raman_active": false, "kinetic_energy": "N 67%, Ti 30%"}, {"frequency_cm-1": 676, "symmetry": "B2g", "relative_intensity": null, "raman_active": true, "kinetic_energy": "N 97%", "motion": "stretches Ti–N"}, {"frequency_cm-1": 703, "symmetry": "B3g", "relative_intensity": null, "raman_active": true, "kinetic_energy": "N 99%", "motion": "stretches Ti–N"}, {"frequency_cm-1": 707, "symmetry": "B1u (∥ c)", "relative_intensity": 73, "raman_active": false, "kinetic_energy": "N 85%", "motion": "stretches Ti–N"}, {"frequency_cm-1": 844, "symmetry": "Ag", "relative_intensity": null, "raman_active": true, "kinetic_energy": "N 81%, Ti 19%", "motion": "stretches Ti–N"}]}, "ground_state": {"method": "r²SCAN", "program": "dft", "energy_above_hull_meV_per_atom": 0, "magnetic_order": "none"}, "notes_on_the_results": {"notes": ["The second strongest line, at 456 cm⁻¹, is 92% as strong as the strongest, so a small error could make them change places.", "The Born charges, as means over directions and each element's atoms, are 2.54 for Ca, 4.38 for Ti and −3.46 for N.", "The remaining notes are on the crystal's structure and ground state.", "At its size, the gap in r²SCAN is typically 20 to 40% too narrow, by our tests, and can be under half the real one."]}, "run_times": {"this_property": ["r²SCAN DFPT Γ-point phonons, permittivity and Born charges with their ground state (8 atoms, 216 k-points, 1,000-point k-mesh for the density and further k-points of its own for the field's response): 55 s on 16 vCPUs (AMD EPYC)."]}}